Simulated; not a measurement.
{"formula": "CsSbS2", "space_group": "P2_1/c", "property": "relaxed structure and ground state", "method": {"name": "r²SCAN0", "program": "dft", "in_general": "The crystal is relaxed with density functional theory in a plane-wave PAW code, using r²SCAN0, a hybrid of r²SCAN with a quarter of exact exchange, with spin. DFT starts from a learned potential's guess (PET-MAD or PET-OMat) where that lies near the starting structure, and from the starting structure too where the guess goes far. A few collinear magnetic orders are tried wherever a moment survives, and the relaxation keeps the starting symmetry unless such an order lowers it. All this is at 0 K, for perfectly ordered crystals, without zero-point energy, spin–orbit coupling, a Hubbard U or long-range dispersion forces. Here r²SCAN relaxes each crystal first and searches its magnetic orders. r²SCAN0 then relaxes it again on a coarser k-mesh, and its energy is corrected to the usual mesh by the change that r²SCAN shows between the two. In HSE06, where we tested it, that leaves an error of about 2 meV per atom in an insulator, and up to 20 in a metal. Where both functionals give a crystal no moments and a gap of over 0.15 eV, and r²SCAN shows that the coarser mesh displaces its structure, that is corrected in the same way.", "caveats": ["Here k is in the reciprocal axes of the conventional cell. r²SCAN0 is meant for wide gaps. In our tests, those that it put under 5 eV were 0.8 eV too wide on average."]}, "values": {"volume_Å3_per_atom": 34.02, "density_g_per_cm3": 3.89, "formation_energy_eV_per_atom": -0.893, "band_gap_eV": 3.52, "least_direct_gap_eV": 3.66, "magnetic_order": "none"}, "structure": {"cell": {"a": 7.946, "b": 9.91, "c": 7.012, "beta": 99.7}, "sites": [["Cs", "4e", 0.1519, 0.0753, 0.2805], ["Sb", "4e", 0.3878, 0.66, 0.3306], ["S", "4e", 0.1921, 0.7482, 0.5382], ["S", "4e", 0.2965, 0.0646, 0.8013]], "relaxed_in": "r²SCAN0", "starting_structure": "a measured one from the Crystallography Open Database", "before_relaxation": {"space_group": "P2_1/c", "cell": {"a": 7.715, "b": 9.784, "c": 7.059, "beta": 101.44}, "sites": [["Cs", "4e", 0.1556, 0.0738, 0.2877], ["Sb", "4e", 0.3987, 0.6651, 0.3505], ["S", "4e", 0.1885, 0.7451, 0.5447], ["S", "4e", 0.3118, 0.0662, 0.8022]]}}, "measured": ["Measured at an unlisted temperature: a = 7.715 Å, b = 9.784 Å, c = 7.059 Å and β = 101.44° (Doklady Akademii Nauk SSSR 251, 603, 1980; COD 1530125). The relaxed volume is 4.2% larger. In the measured cell, the relaxed fractional coordinates put every atom within 0.16 Å of its measured place."], "notes_on_the_results": {"notes": ["Relaxed CsSbS₂: space group P2_1/c, 16 atoms in the primitive cell, 34.02 Å³ per atom, 3.89 g/cm³", "Neighbours: Cs has 8 S at 3.64 to 3.78 Å. Sb has 3 S (1 at 2.34, 1 at 2.46 and 1 at 2.52 Å) [SbS₃ trigonal pyramid]. S1 has 2 Sb at 2.46 and 2.52 Å (104° apart) and 4 Cs (2 at 3.65, 1 at 3.67 and 1 at 3.70 Å). S2 has 1 Sb at 2.34 Å and 4 Cs at 3.64 to 3.78 Å. The shortest Sb–Sb distance is 3.93 Å and Cs–Sb 3.96 Å.", "The strongest bonds, judged by their lengths, form a three-dimensional network only if contacts that aren't among the neighbours above are counted too, of which the shortest is Cs–Sb at 3.96 Å.", "Formation energy: −0.893 eV per atom, from bcc Cs (space group Im-3m), rhombohedral Sb (space group R-3m) and orthorhombic S₈ (space group Fddd).", "Magnetism: no moments.", "r²SCAN had relaxed the crystal to 33.74 Å³ per atom.", "Band gap (r²SCAN0): 3.52 eV, indirect, from a point near k = (0.53, 0.02, −0.26) to a point near k = (0.27, 0, 0). At their nearest, the two edges' k-points lie 0.29 Å⁻¹ apart. The least direct gap is 3.66 eV, at a point near k = (0.5, 0.17, 0). On this structure r²SCAN's gap is 2.19 eV, and its least direct gap is 2.34 eV. Here k is in the reciprocal axes of the conventional cell. r²SCAN0 is meant for wide gaps. In our tests, those that it put under 5 eV were 0.8 eV too wide on average."]}, "run_times": {"this_calculation": ["r²SCAN single point, 3 runs (16 atoms): from 12 s (12 k-points) to 27 s (72 k-points) on 4 vCPUs (Intel Xeon), summing to 55 s.", "r²SCAN single point (16 atoms, 72 k-points): 14 s on 16 vCPUs (Intel Xeon).", "r²SCAN relaxation (16 atoms, 20 k-points, 8 steps): 54 s on 4 vCPUs (Intel Xeon Platinum 8488C).", "r²SCAN0 relaxation (16 atoms, 12 k-points, 10 steps): 3.2 min on 16 vCPUs (Intel Xeon).", "r²SCAN single point with band energies, 2 runs (16 atoms, 20 k-points): 9 s (bands at 66 k-points) and 19 s (bands at 55 k-points) on 16 vCPUs.", "r²SCAN single point with band energies (16 atoms, 20 k-points, bands at 15 k-points): 29 s on 4 vCPUs (Intel Xeon).", "r²SCAN0 single point with band energies (16 atoms, 20 k-points, bands at 4 k-points): 22 s on 32 vCPUs (AMD EPYC).", "Together these used 83 vCPU-minutes."]}}